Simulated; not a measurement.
{"formula": "CuWO4", "space_group": "P-1", "property": "dielectric response", "method": {"name": "r²SCAN finite displacements for the vibrations and the Born charges, by forces and Berry phases, and HSE06 perturbation theory for the electronic permittivity, at 0 K, in its magnetic order", "program": "dft", "known_error": "In our tests of this method on magnetic insulators in which HSE06 gave a value, most of them with a U, the electronic permittivity was typically 5% from the measured one (12 crystals, whose mean errors reached 10%), and the static one typically 7% (15, many measured at room temperature, whose mean errors reached 21%)."}, "notes": ["Perturbation theory here doesn't take r²SCAN with spin, so the electronic permittivity is HSE06's, on the same structure.", "The indices and the reflectance, at normal incidence, hold well below the gap and above the vibrations, and the polarisability is by Clausius and Mossotti's relation. A single permittivity is a mean over directions, and the single index and the reflectance follow from the mean electronic permittivity. The principal indices are listed lowest first, and the birefringence is their spread.", "Tensors have x along a and y in the plane of a and b, and a Born tensor is that of the atom at its site's listed position, with a row for each direction of the field. An element's sites are numbered in the structure's order.", "The listed frequencies are harmonic, at Γ and transverse, with each degenerate set given once. Stability away from Γ wasn't calculated.", "The values leave out spin–orbit coupling.", "The remaining notes are on the crystal's structure and ground state.", "A crystal with this formula and space group has been made, but this one began from another, predicted structure, and needn't have the same arrangement of atoms.", "r²SCAN can choose the wrong magnetic order, or give one to a crystal that really has none."], "caution": "Some of these results are doubtful; see the notes after them.", "values": {"static_permittivity": 9.69, "electronic_permittivity": 4.31, "ionic_permittivity": 5.39, "refractive_index": 2.08, "principal_refractive_indices": [1.964, 2.075, 2.183], "birefringence": 0.219, "reflectance_below_the_gap": 0.122, "electronic_polarisability_Å3_per_formula_unit": 9.13, "static_permittivity_tensor": [[11.4, 0.4, -1.36], [0.4, 10.2, 0.3], [-1.36, 0.3, 7.55]], "electronic_permittivity_tensor": [[4.05, 0.23, -0.16], [0.23, 4.67, 0.16], [-0.16, 0.16, 4.2]], "born_charges_e": [{"site": "Cu", "mean": 2.32, "tensor": [[1.63, 0.53, -0.45], [0.28, 2.96, 0.45], [0.02, 0.22, 2.37]]}, {"site": "W", "mean": 5.77, "tensor": [[6.18, 0.14, 0.02], [0.64, 6.0, -0.33], [-0.7, 0.45, 5.14]]}, {"site": "O1", "mean": -2.09, "tensor": [[-2.77, -1.24, 0.57], [-1.66, -2.31, 0.08], [0.44, -0.09, -1.19]]}, {"site": "O2", "mean": -1.91, "tensor": [[-1.36, 0.67, 0.2], [0.86, -3.37, -0.6], [0.04, -0.62, -0.99]]}, {"site": "O3", "mean": -1.85, "tensor": [[-0.98, 0.06, 0.67], [0.07, -0.73, -0.3], [0.94, -0.59, -3.83]]}, {"site": "O4", "mean": -2.25, "tensor": [[-2.7, -0.17, -1.01], [-0.19, -2.54, 0.7], [-0.75, 0.63, -1.5]]}], "infrared_active_frequencies_cm-1": [125, 183, 223, 242, 276, 296, 304, 375, 410, 455, 506, 589, 713, 807, 942], "permittivity_that_each_adds": [0.24, 0.15, 0.58, 1.04, 0.09, 0.26, 0.34, 0.13, 0.23, 0.26, 0.58, 0.52, 0.53, 0.24, 0.2], "other_optical_frequencies_cm-1": [81, 121, 146, 159, 191, 216, 245, 251, 303, 357, 369, 420, 484, 568, 688, 724, 777, 954], "highest_polar_longitudinal_frequency_cm-1": 1026}, "measured": ["Measured: electronic permittivity 4.5 (along c, fit to index dispersion from interference fringes).", "Measured: highest zone-centre phonon 906 cm⁻¹ (single crystal, Raman scattering).", "Measured: highest zone-centre phonon 905.9 cm⁻¹ (single crystal, Raman scattering)."], "structure": {"cell": {"a": 5.166, "b": 5.401, "c": 5.785, "alpha": 113.82, "beta": 91.98, "gamma": 97.29}, "sites": [["Cu", "2i", 0.2365, 0.0452, 0.1507], ["W", "2i", 0.2403, 0.4574, 0.8057], ["O", "2i", 0.086, 0.7248, 0.2054], ["O", "2i", 0.1637, 0.774, 0.7983], ["O", "2i", 0.3282, 0.2667, 0.5035], ["O", "2i", 0.3986, 0.3105, 0.0307]], "relaxed_in": "r²SCAN", "starting_structure": "a calculated one from the Open Quantum Materials Database"}, "ground_state": {"method": "r²SCAN", "program": "dft", "energy_above_hull_meV_per_atom": 46, "magnetic_order": "antiferromagnetic"}, "notes_on_the_results": {"notes": ["Of the 5.39 that the ions add to the mean permittivity, 1.04 comes from the vibration at 242 cm⁻¹ (kinetic energy 72% O and 19% W), 0.58 from that at 223 cm⁻¹ (46% Cu, 40% O and 13% W) and 0.58 from that at 506 cm⁻¹ (94% O). The lowest vibration that adds 0.1 or more is at 125 cm⁻¹ (76% Cu and 20% W), and adds 0.24. The polar vibrations' mean frequency, weighted by what each adds and taken over inverse squares, is 286 cm⁻¹.", "The lowest optical vibration's kinetic energy is 70% W, 16% Cu and 14% O, and the highest one's 95% O.", "Where the gap without exact exchange is narrow or closed, as it is here, HSE06's electronic permittivity can be far off.", "The structure's symmetry forbids piezoelectricity.", "For comparison, the crystal was relaxed again and calculated wholly in PBEsol, with a U of 7 eV on Cu and 6.2 eV on W. Its volume there is 0.6% larger. Its gap on the k-mesh is then 1.91 eV. That gives a mean electronic permittivity of 5.26 and a static one of 11.2, with the lowest vibration at 85 cm⁻¹. That relaxation, and any run in PBEsol with phonons or Berry phases, count in this record's times, but not in its values.", "The remaining notes are on the crystal's structure and ground state.", "Another structure of this formula, a measured one (COD 2101692) in space group P-1 too but with its atoms arranged differently, lies 41 meV per atom below the crystal.", "Without a U, the gap in r²SCAN of a compound with moments on an open d shell can be several times too narrow."]}, "run_times": {"this_property": ["r²SCAN finite-difference Γ-point phonons with their ground state (24 atoms, 60 k-points, spin-polarised): 64 min on 16 vCPUs (AMD EPYC).", "r²SCAN single point with Berry-phase polarisation, 37 runs (24 atoms, 90 k-points, spin-polarised): 2.5 to 3.8 min each on 16 vCPUs (AMD EPYC), summing to 2.0 h.", "HSE06 single point (24 atoms, 18 k-points, spin-polarised): 42 s on 16 vCPUs (AMD EPYC).", "HSE06 DFPT permittivity and Born charges with their ground state (24 atoms, 18 k-points, spin-polarised): 18 min on 32 vCPUs (AMD EPYC).", "PBEsol+U single point, 4 runs (24 atoms, spin-polarised): from 19 s (24 k-points, light settings) to 31 s (36 k-points) on 4 vCPUs (AMD EPYC), summing to 93 s.", "PBEsol+U single point (24 atoms, 144 k-points, spin-polarised): 49 s on 16 vCPUs (AMD EPYC).", "PBEsol+U search for the lowest filling of the orbitals, 2 runs (24 atoms, 12 k-points, spin-polarised, light settings): 18 to 37 s each on 4 vCPUs (AMD EPYC).", "PBEsol+U relaxation (24 atoms, 36 k-points, spin-polarised, 9 steps): 28 s on 16 vCPUs (AMD EPYC).", "PBEsol+U single point with band energies, 3 runs (24 atoms, 144 k-points, spin-polarised): from 32 s (bands at 15 k-points) to 63 s (bands at 131 k-points) on 16 vCPUs (AMD EPYC), summing to 2.2 min.", "PBEsol+U DFPT Γ-point phonons, permittivity and Born charges with their ground state (24 atoms, 60 k-points, 144-point k-mesh for the field's response in a reduced basis, spin-polarised): 76 min on 16 vCPUs (AMD EPYC).", "Together these used 79 vCPU-hours."]}}